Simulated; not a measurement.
{"material": "amorphous SiO₂/largely crystalline HfO₂ with an oxide layer of 50% Ba and 50% Ta", "family": "dipole layers between amorphous silica and largely crystalline hafnia", "design": {"dopant": "Ta", "codopant": "Ba", "share": 50}, "added_cations_1e14_per_cm2": {"Ba": 3.63, "Ta": 3.63}, "method": "Learned potentials made this structure. NEP89 quenched the two films, and PET-MAD relaxed them, and then, with every mass set to 25 u, melted the middle of the stack at 5000 K, held it at 3200 K for 4.5 ps, cooled it to 1400 K in 9 ps and then to 100 K, and relaxed it. r²SCAN at 500 eV (PAW, Γ point, dipole correction) then relaxed it for up to 12 steps, towards 0.12 eV/Å. Atoms tagged 0 stayed where the potentials put them, and those tagged 2 moved as one body. The undoped stacks' and crystalline oxides' values were calculated beforehand in the DFT code, with the same PAW files. A threshold shift is the vacuum step of a blank, which is the same stack with a layer of HfO₂, less this stack's.", "check_against_measurements": "This method missed its check: for six elements, differences between mean shifts were 0.32 V off, where 0.25 was allowed and predicting no change gives 0.44. That supports a large change's direction, and not its size. The other quantities are unchecked. No measured shift was compared for Ba.", "limits": "There is no silicon channel, gate metal or fixed charge, and the layer was put at the interface by hand. The potentials have no explicit long-range electrostatics. PET-MAD's energies favour large dipoles more than r²SCAN's do, so it probably exaggerates differences between layers. The slab's free faces can set its gap. The melt's height is fixed by an assumed volume for each oxide, which the added thickness mostly repeats.", "note": "This is one small glass. Its step scatters from glass to glass by 0.6 to 1.2 V, depending on the layer, so only the mean of many is a prediction. A state's shares are as the DFT code divides it among the atoms, and another division would give other shares.", "zero_of_the_shifts": "The blank only adds HfO₂ to HfO₂, which should shift nothing, yet its vacuum step lies 0.26 ± 0.05 V from that of the stack with no layer, for an unknown cause. So the zero of these shifts is unsure by about that much, and those from the blank were mostly more negative than the measured ones.", "threshold_shift_of_all_cells_V": {"mean": -0.731, "standard_error": 0.082, "cells": 128, "mean_from_the_stack_with_no_layer": -0.466}, "r2SCAN": {"vacuum_step_hafnia_less_silica_eV": -3.677, "slab_gap_eV": 1.171, "highest_filled_state_shares": {"Si": 0.03, "O": 0.94, "Hf": 0.0, "Ba": 0.03, "Ta": 0.0}, "lowest_empty_state_shares": {"Si": 0.0, "O": 0.39, "Hf": 0.6, "Ba": 0.0, "Ta": 0.0}, "threshold_shift_V": 1.655, "largest_force_left_eV_per_angstrom": 0.105, "dopants": {"Ba": {"effective_coordination_number": 4.69, "oxygen_bond_angstrom": 2.664, "share_of_its_oxygens_on_Si": 0.57, "share_of_its_oxygens_on_Hf": 0.38}, "Ta": {"effective_coordination_number": 4.46, "oxygen_bond_angstrom": 1.896, "share_of_its_oxygens_on_Si": 0.22, "share_of_its_oxygens_on_Hf": 0.61}}, "Si_O_Si_bridges": 43, "oxygens_on_one_Si": 10, "O_O_bonds": 0}, "structure_from_the_learned_potentials": {"cell_angstrom": [10.5, 10.5, 30.0], "elements": "Si O Si O Si O Si Si O O O Si O Si O O O Si O O O O Si O Si O O O O Si O O O O O O Si Si Si Si Si O O O O O Si O O O O O O O O O Si O O O Si Si O O O Si O Si O O Si Si O O Hf Hf O O Hf O Hf O O O O Hf Hf O Hf O Hf O O Hf O O O O O Hf O Hf O O O O Hf O O O O Hf O O Hf O O Hf Hf O O Hf O Hf Hf O Hf O O O Hf O O O Hf O O O O O O Hf Hf O O O O O O O O Ba O O O O O Ta Ba Ba Ta O Ta Ba O Ta", "tags": "0101000011111101111111011001100100101110100001111000001000010100110100101212211221211221122211122111212111112212111122111222121212212212221212221111111111111111111111", "positions_angstrom": [[3.743, 9.258, 7.396], [5.49, 3.111, 11.125], [0.996, 9.025, 6.555], [3.437, 1.588, 10.652], [5.669, 6.847, 7.562], [3.729, 0.395, 7.61], [1.188, 6.043, 6.235], [9.689, 3.949, 6.004], [5.361, 8.053, 11.918], [0.457, 5.84, 14.686], [7.18, 4.001, 13.05], [7.667, 0.317, 9.937], [9.104, 9.987, 9.794], [0.477, 3.879, 11.489], [6.398, 7.084, 8.987], [10.414, 4.838, 17.017], [4.746, 3.658, 14.763], [6.214, 4.366, 11.787], [0.195, 4.545, 10.048], [6.581, 9.653, 10.194], [5.069, 5.259, 12.575], [9.563, 3.627, 12.243], [3.985, 4.706, 6.357], [8.17, 1.673, 13.715], [1.98, 1.123, 11.05], [5.349, 4.508, 5.431], [6.988, 3.467, 7.265], [7.617, 1.225, 11.3], [2.042, 0.15, 12.387], [10.188, 5.199, 8.67], [9.614, 4.097, 7.631], [7.435, 9.557, 12.719], [8.946, 6.193, 8.954], [3.477, 3.138, 6.595], [3.265, 4.29, 10.227], [4.702, 2.614, 8.677], [4.661, 5.17, 14.134], [9.784, 5.109, 15.556], [4.155, 2.998, 10.159], [4.295, 1.884, 7.292], [8.546, 3.234, 13.406], [2.595, 9.152, 6.247], [4.532, 5.652, 7.607], [8.241, 4.316, 5.298], [0.747, 9.041, 8.165], [1.094, 2.406, 11.462], [1.656, 6.016, 13.52], [7.889, 7.533, 11.057], [3.051, 5.492, 14.314], [8.18, 1.117, 6.26], [0.695, 7.567, 5.888], [9.844, 1.242, 8.27], [0.072, 10.287, 6.066], [0.232, 5.026, 5.418], [1.182, 0.264, 9.973], [2.716, 5.594, 5.832], [6.854, 4.629, 6.113], [5.634, 1.477, 6.48], [7.288, 1.22, 8.671], [5.534, 6.247, 15.012], [9.772, 1.103, 6.618], [6.764, 8.652, 11.478], [5.046, 8.304, 7.06], [3.22, 8.6, 8.789], [7.055, 5.126, 10.631], [7.618, 6.459, 9.884], [6.85, 6.189, 6.623], [10.488, 10.326, 9.008], [0.929, 5.877, 7.846], [10.278, 2.436, 5.82], [7.12, 0.7, 12.79], [7.044, 1.832, 7.175], [9.406, 8.365, 21.038], [3.073, 3.084, 22.689], [5.56, 1.382, 19.44], [1.824, 6.575, 24.275], [5.928, 4.83, 24.699], [9.758, 6.766, 19.115], [2.871, 10.085, 20.676], [0.678, 4.826, 24.702], [1.825, 3.078, 24.275], [4.268, 1.322, 21.077], [8.323, 3.077, 22.689], [7.333, 5.88, 18.547], [9.482, 1.314, 20.979], [9.736, 8.326, 23.171], [7.075, 3.078, 24.276], [9.431, 2.917, 18.915], [2.968, 2.986, 20.616], [0.68, 8.326, 24.695], [4.487, 8.33, 23.171], [5.602, 10.079, 22.886], [4.038, 4.817, 21.0], [5.585, 4.706, 19.236], [2.339, 9.766, 15.308], [0.68, 1.328, 24.698], [8.322, 6.581, 22.688], [6.962, 1.269, 20.877], [9.488, 9.987, 19.034], [5.313, 8.609, 18.752], [3.121, 4.831, 24.647], [8.139, 6.54, 20.451], [0.35, 6.574, 22.886], [1.969, 2.145, 14.578], [4.054, 10.389, 19.023], [4.235, 8.466, 20.938], [8.035, 9.985, 20.502], [6.959, 8.185, 20.223], [0.352, 3.078, 22.885], [3.071, 10.077, 22.687], [1.378, 3.259, 19.446], [9.737, 4.826, 23.172], [1.792, 5.825, 19.373], [6.938, 4.828, 20.799], [0.374, 1.434, 19.357], [3.822, 8.604, 17.356], [8.372, 1.331, 24.647], [1.823, 10.076, 24.272], [2.499, 10.162, 17.344], [1.764, 1.33, 20.915], [6.647, 10.274, 18.809], [9.737, 1.328, 23.171], [5.929, 1.328, 24.7], [7.073, 6.579, 24.274], [8.142, 3.023, 20.534], [3.122, 8.328, 24.646], [3.13, 6.675, 20.562], [3.121, 1.33, 24.64], [4.612, 6.62, 19.162], [8.369, 4.829, 24.644], [4.487, 4.829, 23.172], [9.527, 4.774, 20.865], [8.372, 8.329, 24.647], [8.321, 10.08, 22.69], [0.08, 4.764, 19.008], [5.601, 3.078, 22.887], [3.072, 6.578, 22.688], [5.93, 8.331, 24.698], [6.389, 7.952, 17.108], [0.348, 10.077, 22.885], [1.503, 10.135, 19.209], [4.489, 1.328, 23.17], [7.075, 10.078, 24.276], [5.601, 6.58, 22.884], [8.407, 5.976, 15.78], [1.975, 7.452, 12.995], [1.332, 4.909, 12.384], [4.287, 3.027, 19.128], [10.202, 0.14, 14.48], [3.821, 1.164, 16.676], [5.463, 4.896, 17.206], [3.255, 6.881, 10.511], [6.777, 2.955, 18.968], [1.671, 8.214, 20.609], [9.228, 3.713, 14.85], [2.657, 3.837, 16.849], [0.989, 8.372, 17.597], [0.227, 8.459, 19.281], [8.956, 1.233, 16.362], [2.596, 6.398, 16.811], [1.426, 0.374, 14.144], [0.863, 1.088, 17.369], [3.394, 2.715, 15.724], [4.757, 9.022, 14.093], [5.699, 0.78, 13.474], [6.722, 6.189, 16.668]]}, "structure_after_r2SCAN": {"cell_angstrom": [10.5, 10.5, 30.0], "elements": "Si O Si O Si O Si Si O O O Si O Si O O O Si O O O O Si O Si O O O O Si O O O O O O Si Si Si Si Si O O O O O Si O O O O O O O O O Si O O O Si Si O O O Si O Si O O Si Si O O Hf Hf O O Hf O Hf O O O O Hf Hf O Hf O Hf O O Hf O O O O O Hf O Hf O O O O Hf O O O O Hf O O Hf O O Hf Hf O O Hf O Hf Hf O Hf O O O Hf O O O Hf O O O O O O Hf Hf O O O O O O O O Ba O O O O O Ta Ba Ba Ta O Ta Ba O Ta", "tags": "0101000011111101111111011001100100101110100001111000001000010100110100101212211221211221122211122111212111112212111122111222121212212212221212221111111111111111111111", "positions_angstrom": [[3.743, 9.258, 7.396], [5.55, 3.077, 11.12], [0.996, 9.025, 6.555], [3.511, 1.551, 10.678], [5.669, 6.847, 7.562], [3.729, 0.395, 7.61], [1.188, 6.043, 6.235], [9.689, 3.949, 6.004], [5.45, 8.052, 11.938], [0.521, 5.855, 14.644], [7.261, 3.985, 13.016], [7.712, 0.331, 9.926], [9.142, 9.993, 9.809], [0.585, 3.926, 11.459], [6.398, 7.084, 8.987], [10.483, 4.866, 16.966], [4.84, 3.604, 14.708], [6.274, 4.338, 11.757], [0.23, 4.511, 10.013], [6.623, 9.673, 10.214], [5.142, 5.244, 12.549], [9.685, 3.681, 12.252], [3.985, 4.706, 6.357], [8.33, 1.68, 13.677], [2.028, 1.139, 11.036], [5.349, 4.508, 5.431], [6.988, 3.467, 7.265], [7.687, 1.244, 11.293], [2.06, 0.091, 12.32], [10.188, 5.199, 8.67], [9.614, 4.097, 7.631], [7.537, 9.566, 12.701], [8.946, 6.193, 8.954], [3.477, 3.138, 6.595], [3.298, 4.252, 10.3], [4.702, 2.614, 8.677], [4.703, 5.113, 14.086], [9.846, 5.136, 15.505], [4.197, 2.972, 10.172], [4.295, 1.884, 7.292], [8.644, 3.251, 13.362], [2.595, 9.152, 6.247], [4.532, 5.652, 7.607], [8.241, 4.316, 5.298], [0.747, 9.041, 8.165], [1.231, 2.46, 11.541], [1.741, 6.055, 13.502], [7.941, 7.529, 11.041], [3.078, 5.348, 14.255], [8.18, 1.117, 6.26], [0.695, 7.567, 5.888], [9.844, 1.242, 8.27], [0.072, 10.287, 6.066], [0.232, 5.026, 5.418], [1.19, 0.377, 9.925], [2.716, 5.594, 5.832], [6.854, 4.629, 6.113], [5.634, 1.477, 6.48], [7.288, 1.22, 8.671], [5.53, 6.217, 14.993], [9.772, 1.103, 6.618], [6.842, 8.659, 11.472], [5.046, 8.304, 7.06], [3.22, 8.6, 8.789], [7.084, 5.125, 10.612], [7.629, 6.464, 9.867], [6.85, 6.189, 6.623], [10.508, 10.34, 8.989], [0.929, 5.877, 7.846], [10.278, 2.436, 5.82], [7.24, 0.708, 12.784], [7.044, 1.832, 7.175], [9.512, 8.368, 20.98], [3.175, 3.069, 22.62], [5.677, 1.367, 19.381], [1.926, 6.561, 24.206], [6.03, 4.816, 24.63], [9.863, 6.738, 19.085], [2.976, 10.053, 20.599], [0.78, 4.812, 24.633], [1.927, 3.063, 24.206], [4.391, 1.316, 21.023], [8.425, 3.063, 22.62], [7.416, 5.902, 18.492], [9.599, 1.306, 20.928], [9.838, 8.311, 23.102], [7.177, 3.064, 24.207], [9.542, 2.908, 18.849], [3.092, 2.967, 20.545], [0.782, 8.312, 24.627], [4.589, 8.315, 23.102], [5.704, 10.065, 22.817], [4.134, 4.794, 20.944], [5.707, 4.684, 19.154], [2.454, 9.721, 15.297], [0.782, 1.314, 24.629], [8.424, 6.566, 22.62], [7.077, 1.258, 20.822], [9.582, 9.987, 18.972], [5.397, 8.59, 18.711], [3.223, 4.817, 24.578], [8.231, 6.522, 20.372], [0.452, 6.56, 22.817], [2.033, 2.013, 14.558], [4.165, 10.403, 18.976], [4.344, 8.444, 20.873], [8.139, 9.966, 20.431], [7.061, 8.172, 20.193], [0.455, 3.064, 22.816], [3.173, 10.063, 22.619], [1.474, 3.26, 19.432], [9.839, 4.812, 23.103], [1.906, 5.81, 19.285], [7.047, 4.806, 20.737], [0.488, 1.43, 19.308], [3.826, 8.556, 17.429], [8.474, 1.317, 24.578], [1.926, 10.062, 24.204], [2.606, 10.194, 17.279], [1.893, 1.305, 20.842], [6.747, 10.242, 18.772], [9.84, 1.314, 23.102], [6.031, 1.314, 24.632], [7.175, 6.564, 24.205], [8.256, 3.012, 20.464], [3.224, 8.314, 24.577], [3.237, 6.645, 20.475], [3.223, 1.315, 24.572], [4.736, 6.583, 19.112], [8.471, 4.815, 24.575], [4.589, 4.815, 23.103], [9.637, 4.754, 20.81], [8.474, 8.314, 24.578], [8.423, 10.065, 22.621], [0.187, 4.757, 18.942], [5.703, 3.064, 22.818], [3.174, 6.564, 22.62], [6.032, 8.316, 24.629], [6.412, 7.943, 17.044], [0.45, 10.063, 22.816], [1.59, 10.108, 19.159], [4.591, 1.314, 23.101], [7.177, 10.064, 24.207], [5.703, 6.566, 22.815], [8.477, 6.017, 15.725], [2.16, 7.534, 13.203], [1.365, 5.097, 12.265], [4.4, 3.008, 19.061], [10.272, 0.034, 14.504], [3.942, 1.166, 16.639], [5.623, 4.812, 17.141], [3.359, 6.883, 10.443], [6.902, 2.934, 18.91], [1.788, 8.187, 20.532], [9.286, 3.735, 14.835], [2.722, 3.819, 16.772], [1.011, 8.345, 17.518], [0.324, 8.453, 19.208], [9.046, 1.282, 16.281], [2.621, 6.406, 16.688], [1.482, 0.253, 14.091], [0.99, 1.098, 17.34], [3.455, 2.685, 15.65], [4.862, 9.022, 14.066], [5.849, 0.802, 13.535], [6.779, 6.189, 16.582]]}, "run_times": ["melt and quench of 2 cells with the learned potential PET-MAD, 64 runs (166 atoms): 1,967 to 9,373 s each on 4 vCPUs (AMD EPYC, Intel Xeon).", "r²SCAN relaxation, 128 runs (166 atoms): 128 to 1,095 s each on 16 vCPUs (AMD EPYC, Intel Xeon).", "HSE06 single point, 4 runs (166 atoms): 546 to 1,048 s each on 16 vCPUs (AMD EPYC, Intel Xeon)."]}